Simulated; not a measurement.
{"material": "amorphous HfO₂", "defect": "N in place of O", "method": "These results are calculated by density functional theory, in the hybrid HSE06 unless a key names another functional. The film is modelled by 6 periodic cells, with no surface, which were chosen from 12 for a low energy and a wide gap. First the learned potential PET-MAD-S 1.6 quenched them from the melt at about 70 K/ps, with springs to keep hot anions from pairing. r²SCAN then aged each by keeping whichever of over 100 local disturbances lowered it, and r²SCAN+rVV10 relaxed it to zero stress. Plain r²SCAN then relaxed its atoms once more. Each site is a random O atom of a cell. The film only relaxes about the defect, and isn't melted or annealed with it, so an impurity that was there during growth may be bonded otherwise. Our plane-wave PAW DFT code relaxed each charge at fixed volume and spin, first in r²SCAN (500 eV) from distorted starts and from the neighbouring charges' structures, and then in HSE06 (450 eV) from the best of those, at Γ. Spin–orbit coupling and zero-point motion are left out. Charged cells have Kumagai and Oba's correction, and vertical levels that of Gake et al., both in our own code, with the film's dielectric constants from perturbation theory in r²SCAN, at Γ in one to three of its cells.", "known_error": "In our tests, mostly on vacancies, H and main-group guests in oxides and nitrides, a site's thermodynamic level in HSE06 moved by 0.05 eV in VASP at the same structures (root mean square), by 0.2 in a cell four times as large, and by 0.2 with 60% more starts, which moved a mean of six sites by 0.1. Most hardly moved, and a few by 1 eV or more. Those starts moved HSE06's vertical levels by 0.4 eV, and formation energies in both HSE06 and r²SCAN by 0.2, apart from two sites in Si₃N₄. Where we compared them, HSE06's gaps of such cells lay from about 1.5 eV under measured ones (SiO₂ and AlN) to about 1 over (Nb₂O₅), so whether a level near an edge is in a real film's gap isn't settled.", "check_against_measurements": "In HSE06, eleven vertical levels in amorphous oxides were 0.9 eV from measured absorption, photoemission and detrapping energies (root mean square), which misses our bar of 0.6, though an absorption also has the attraction that these leave out. The error in a change was 1.2 eV, against 2.1 for predicting none. HSE06's thermodynamic levels in two silicate glasses failed against redox potentials in melts: under 80% of pairs were in order, and changes were worse than predicting none. A melt compensates each charge and these cells don't, and the errors follow the defect's charge, by about 1 eV for each unit.", "definitions": "A level is the Fermi level at which two relaxed charges are equal in energy, whatever barrier lies between them. A vertical level keeps the atoms of its first charge, and has no attraction between electron and hole. Each method's edges are its own highest filled and lowest empty levels of the same cell with nothing added. They can be tail states, and they and the film's own traps can lie on the miscoordinated atoms that a fast quench leaves. U is the level at which a charge gains an electron less that at which it loses one. It is given only at sites where every carrier is on or beside the defect, so its mean needn't be the difference of the mean levels. A carrier counts as spread if under about half of it lies in a sphere of 15 atoms' volume. So small a cell can't hold a shallow, hydrogen-like state. A state with no unpaired electron is spin-restricted. Each method has its own state of each charge, which is the lowest that it found, except that one with a spread carrier has to be 0.7 eV lower to count, and one with a carrier trapped elsewhere 0.5 eV. Charges that weren't tried can be lower, as the film itself can trap further carriers. A bond is any contact within 0.45 Å of the covalent radii's sum that no third atom bridges at over 80°. Formation energies have the Fermi level at the method's own valence edge, and exchange atoms with N₂ molecules and O₂ molecules. They leave out what the glass itself gained, where undoing the defect shows a gain. An atom's spin or share is that in its Voronoi cell.", "charges_tried": ["+1", "0", "−1"], "site": "5 of 6", "place_angstrom": [3.92, 8.78, 2.04], "bonds_of_the_O_that_was_there_in_r2scan": "Hf at 2.08, Hf at 2.08, Hf at 2.08 Å", "the_host_cells_atoms_by_number_of_bonds_in_r2scan": {"Hf": {"5": 1, "6": 17, "7": 16, "8": 1, "9": 1}, "O": {"2": 2, "3": 48, "4": 22}}, "structure_before_relaxing_made_from_the_r2scan_host": {"lattice_angstrom": [[11.121, 0.202, -0.323], [0.203, 11.042, -0.149], [-0.323, -0.149, 10.817]], "positions_angstrom": {"Hf1": [4.98, 5.27, 3.17], "Hf2": [10.66, 5.91, 9.07], "Hf3": [10.78, 9.32, 4.62], "Hf4": [8.72, 0.39, 9.89], "Hf5": [2.32, 7.56, 9.04], "Hf6": [1.1, 0.61, 3.82], "Hf7": [5.89, 2.84, 9.09], "Hf8": [9.4, 3.11, 7.99], "Hf9": [2.0, 3.44, 8.98], "Hf10": [10.93, 4.09, 4.29], "Hf11": [3.6, 10.79, 1.56], "Hf12": [7.27, 9.58, 3.83], "Hf13": [7.41, 6.51, 8.43], "Hf14": [3.95, 2.83, 0.96], "Hf15": [3.06, 3.45, 5.33], "Hf16": [5.07, 8.08, 0.46], "Hf17": [4.77, 7.04, 6.09], "Hf18": [9.9, 5.91, 1.85], "Hf19": [1.32, 6.04, 6.31], "Hf20": [1.15, 1.34, 0.29], "Hf21": [9.69, 2.65, 1.61], "Hf22": [2.74, 8.35, 3.7], "Hf23": [10.43, 8.99, 8.41], "Hf24": [6.66, 0.23, 1.15], "Hf25": [2.11, 5.66, 0.87], "Hf26": [8.87, 1.4, 5.24], "Hf27": [3.83, 10.67, 5.91], "Hf28": [0.79, 0.04, 7.75], "Hf29": [7.2, 9.42, 6.94], "Hf30": [5.41, 1.33, 4.02], "Hf31": [8.52, 8.48, 0.38], "Hf32": [6.93, 5.32, 0.62], "Hf33": [4.43, 10.72, 9.2], "Hf34": [6.43, 3.91, 5.71], "Hf35": [0.59, 8.79, 1.26], "Hf36": [8.18, 6.65, 5.09], "O37": [8.67, 4.35, 1.07], "O38": [10.14, 7.97, 1.64], "O39": [5.57, 1.1, 10.1], "O40": [9.6, 5.77, 3.84], "O41": [1.12, 7.64, 5.08], "O42": [0.56, 7.69, 10.29], "O43": [5.56, 6.47, 1.66], "O44": [5.19, 10.17, 0.38], "O45": [9.01, 8.42, 4.2], "O46": [1.25, 2.38, 4.8], "O47": [3.94, 3.25, 9.78], "O48": [5.96, 7.8, 7.59], "O49": [0.91, 9.47, 3.23], "O50": [6.46, 4.76, 9.46], "O51": [1.7, 5.43, 9.55], "O52": [2.92, 0.15, 7.9], "O53": [0.31, 6.98, 7.92], "O54": [10.58, -0.02, 9.11], "O55": [3.12, 10.57, 3.61], "O56": [3.07, 6.75, 7.3], "O57": [9.07, 7.45, 9.44], "O58": [3.5, 6.95, 0.02], "O59": [9.49, 2.67, 3.74], "O60": [3.82, 1.52, 5.39], "O61": [0.0, 3.83, 8.78], "O62": [4.81, 3.33, 3.99], "O63": [5.56, 10.47, 4.6], "O64": [1.73, 7.18, 2.15], "O65": [0.06, 5.55, 0.54], "O66": [4.97, 1.23, 2.02], "O67": [7.13, 9.21, 1.81], "O68": [4.55, 5.03, 5.66], "O69": [10.21, 1.58, 6.78], "O70": [8.44, 3.38, 6.28], "O71": [6.57, 8.01, 5.03], "O72": [6.51, 7.24, 10.26], "O73": [10.36, 2.31, -0.39], "O74": [5.53, 10.49, 7.42], "O75": [10.8, 5.14, 6.0], "O76": [7.87, 2.03, 8.84], "O77": [2.0, 3.34, 0.27], "O78": [7.16, 0.42, 3.14], "O79": [8.53, 7.67, 6.91], "O80": [7.39, 10.06, 10.35], "O81": [1.75, 4.89, 4.66], "O82": [3.7, 8.69, 5.56], "O83": [8.36, -1.0, 8.35], "O84": [6.99, 5.67, 6.59], "O85": [2.42, 1.56, 2.18], "O86": [3.38, 4.58, 2.01], "O87": [4.05, 6.82, 4.01], "O88": [1.18, 1.61, 9.02], "O89": [6.84, 5.29, 4.09], "O90": [5.77, 3.83, 1.31], "O91": [2.39, 3.99, 7.09], "O92": [8.87, 5.04, 8.53], "O93": [8.27, 1.39, 0.86], "O94": [10.12, 9.84, -0.04], "O95": [8.08, 10.58, 5.48], "O96": [11.11, 1.24, 1.8], "O97": [1.44, 9.28, 8.47], "O98": [1.82, 10.35, 0.72], "O99": [5.49, 3.0, 7.24], "O100": [10.67, 9.74, 6.53], "O101": [1.69, 10.79, 5.66], "O102": [6.91, 2.06, 5.01], "O103": [10.45, 11.26, 4.11], "O104": [3.31, 0.96, -0.1], "O105": [8.13, 6.72, 1.45], "O106": [3.96, 8.71, 9.39], "O107": [11.02, 4.19, 2.27], "N108": [3.92, 8.78, 2.04]}}, "gap_in_hse06_ev": 5.72, "gap_in_r2scan_ev": 4.56, "levels": [{"charges": "+1/0", "above_valence_edge_in_hse06_ev": 2.27, "below_conduction_edge_in_hse06_ev": 3.44, "above_valence_edge_in_r2scan_ev": 1.32}, {"charges": "0/−1", "above_valence_edge_in_hse06_ev": 2.02, "below_conduction_edge_in_hse06_ev": 3.7, "above_valence_edge_in_r2scan_ev": 1.27}, {"charges": "+1/−1", "above_valence_edge_in_hse06_ev": 2.15, "below_conduction_edge_in_hse06_ev": 3.57, "above_valence_edge_in_r2scan_ev": 1.3}], "vertical_levels": [{"from_charge": "0", "to_charge": "+1", "above_valence_edge_in_hse06_ev": 0.03, "below_conduction_edge_in_hse06_ev": 5.69}, {"from_charge": "0", "to_charge": "−1", "above_valence_edge_in_hse06_ev": 3.24, "below_conduction_edge_in_hse06_ev": 2.48}, {"from_charge": "−1", "to_charge": "0", "above_valence_edge_in_hse06_ev": 0.84, "below_conduction_edge_in_hse06_ev": 4.88}], "u_by_charge_in_hse06_ev": {"0": -0.26}, "states_in_hse06": [{"charge": "+1", "unpaired_electrons": 0, "carriers": "on or beside the defect", "lowest_of_the_charges_tried_at_fermi_levels": "below 2.15 eV", "formation_energy_in_hse06_ev": 3.14, "formation_energy_in_r2scan_ev": 4.01, "correction_included_in_hse06_ev": 0.1, "bonds_of_the_added_N": "O at 1.50, Hf at 2.18, Hf at 2.27, Hf at 2.29 Å", "new_bonds_between_anions": ["O64–N108 at 1.49 Å"], "other_minima": [{"uncorrected_energy_over_this_in_hse06_ev": 1.08, "unpaired_electrons": 2}], "unpaired_electrons_tried_in_either_method": [0, 2], "starts": {"HSE06": 2, "r²SCAN": 12}, "largest_force_ev_per_angstrom": 0.025, "relaxed_positions_of_atoms_that_moved_over_0.15_angstrom": {"Hf1": [4.97, 5.36, 3.3], "Hf7": [5.92, 2.87, 9.23], "Hf14": [4.08, 2.73, 0.83], "Hf20": [1.14, 1.46, 0.38], "Hf22": [2.73, 8.48, 3.88], "Hf23": [10.37, 8.91, 8.21], "Hf25": [2.3, 5.51, 0.72], "O38": [10.32, 7.9, 1.64], "O44": [5.11, 10.04, 0.55], "O47": [3.88, 3.12, 9.62], "O54": [10.49, -0.18, 9.01], "O58": [3.65, 6.74, -0.19], "O64": [2.25, 7.43, 1.95], "O65": [0.27, 5.61, 0.63], "O86": [3.61, 4.52, 1.92], "O87": [4.11, 6.96, 4.06], "O90": [5.95, 3.61, 0.72], "O94": [10.08, 9.93, 0.17], "O97": [1.44, 9.22, 8.33], "O98": [1.68, 10.51, 0.62], "N108": [3.29, 8.48, 1.77]}}, {"charge": "0", "unpaired_electrons": 1, "carriers": "on or beside the defect", "formation_energy_in_hse06_ev": 5.41, "formation_energy_in_r2scan_ev": 5.34, "bonds_of_the_added_N": "Hf at 2.11, Hf at 2.14, Hf at 2.16 Å", "atoms_with_most_spin": [{"atom": "N108", "spin": 0.8}], "unpaired_electrons_tried_in_either_method": [1], "starts": {"HSE06": 1, "r²SCAN": 11}, "largest_force_ev_per_angstrom": 0.032, "relaxed_positions_of_atoms_that_moved_over_0.15_angstrom": {"O47": [3.88, 3.15, 9.65], "O86": [3.53, 4.56, 1.91], "O90": [5.9, 3.62, 0.77], "N108": [3.77, 8.67, 1.99]}}, {"charge": "−1", "unpaired_electrons": 0, "lowest_of_the_charges_tried_at_fermi_levels": "above 2.15 eV", "formation_energy_in_hse06_ev": 7.43, "formation_energy_in_r2scan_ev": 6.61, "correction_included_in_hse06_ev": 0.08, "bonds_of_the_added_N": "Hf at 2.01, Hf at 2.02, Hf at 2.06 Å", "unpaired_electrons_tried_in_either_method": [0], "starts": {"HSE06": 1, "r²SCAN": 7}, "largest_force_ev_per_angstrom": 0.04, "relaxed_positions_of_atoms_that_moved_over_0.15_angstrom": {"Hf7": [5.9, 2.88, 9.25], "O47": [3.88, 3.14, 9.66], "O86": [3.53, 4.55, 1.92], "O90": [5.91, 3.64, 0.77], "O99": [5.6, 3.04, 7.35]}}]}